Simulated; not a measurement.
{"film": "amorphous In–Ga–Zn oxide (In:Ga:Zn = 2:1:1)", "defect": "two H in an oxygen vacancy", "method": "Plane-wave PAW DFT in VASP 6.6.1, with the potentials In_d, Ga_d_GW, Zn, O and H, at 450 eV, in a periodic amorphous cell of about 72 metal atoms, made self-consistent at the one k-point (¼, ¼, ¼). Each run begins with a rough one in PBEsol, which in a charged cell gives a BRMIX warning, as it starts from neutral atoms. Every run is a single point at a structure that r²SCAN relaxed in our DFT code, in a cell that a learned potential had quenched. A defect's structure is a minimum from a search about one site. It needn't be the lowest there, nor its charge the stable one. The cell has one defect for about 100 O, and a uniform background cancels any charge. Its O are matched to the perfect film's by the least movement, which also names any vacant site, and a distance from the defect is from the nearest of that site and its H. r²SCAN and LAK are meta-GGAs, and HSE06 is a screened hybrid. A shift is a core electron's binding energy, as XPS sees it, less its element's mean in the perfect cell. An initial-state shift has no hole, and is that of the depth of r²SCAN's 1s level, for the metals too. A shift with the hole comes from the cost in total energy of taking an electron from one atom's O 1s, In 3d, Ga 2p or Zn 2p shell and out of the cell, while the valence electrons relax, without spin, and the atoms and the other core electrons are held. That cost less the 1s level's depth is set against its mean over eight O, or two atoms of that metal, drawn at random from the perfect cell, and the difference is added to the initial-state shift. A defect's cell is aligned with the perfect one on the levels of the half of the atoms that lie furthest from the defect. The atoms described are any hydroxyl's O, the nearest metal to any H on metal and, where electrons are trapped, the nearby metal or pair of metals whose spheres gain most s electrons in r²SCAN. Beside an H, those must also match the metals that hold the electrons in our DFT code. If that leaves no O or no metal, the most changed one is added, which is that within 4 Å whose 1s level the defect moves most, up or down. In, Ga and Zn count as bonded to O within 2.65, 2.35 and 2.5 Å, and to H within 2.45, 2.2 and 2.25, and H to O within 1.3.", "film's_making": "The film is modelled by 8 cubic, periodic and stoichiometric cells of 171 atoms, with no surface and no hydrogen of their own. A learned potential cooled each from a melt, at 10 K/ps from 1,900 to 700 K, at no pressure. r²SCAN relaxed the cells to zero pressure, though a cube keeps a shear stress of about 1 GPa, and aged them: it put a vacancy (neutral, and +2) or a proton at each O, or a hydride beside each metal atom, relaxed, undid that and relaxed again, and kept any form that was over 0.04 eV lower with no O–O or metal–metal bond. A wider search can still find lower ones. A sputtered or ALD film isn't made so, and its structure may differ.", "known_errors": "An initial-state shift can have the wrong sign beside a defect: in our first 450 or so defects, r²SCAN's hole added 0.4 to 1.0 eV at a hydroxyl, and took 0.3 to 1.0 eV from a metal with trapped electrons, 0.2 ± 0.1 from a hydride's metal and 0.1 ± 0.2 from an O beside a vacancy. Beside a charged defect that was alone, with no free carriers, the shifts would be roughly 0.2 eV higher for each positive charge and lower for each negative one, which can be 100% of them, and that isn't added. The few drawn atoms leave the zero of the shifts with a hole unsure by about 0.04 eV, or 8% of a shift of 0.5 eV. In five defects' cells, a cutoff of 600 eV or four k-points moved r²SCAN's shifts by at most 0.01 eV, or 2% of their mean size. Between gases, such shifts were within about 5% of those of PySCF with all electrons, though each metal had only two or three gases. No larger cell was tried, and no second code has repeated a film.", "lab_check": "Against hydroxyls' measured O 1s shifts in eight crystalline hydroxides and oxyhydroxides, r²SCAN's were 14% (0.16 eV) off on average, mostly too small, which passes our bar of 25%. LAK's and HSE06's were 12% off. In amorphous InGaZnO₄, ZnGa₂O₄ and ZnAl₂O₄, seven separations of O 1s from a metal's line, less the same in that metal's own oxide, were 92% (0.23 eV) off in r²SCAN, which misses that bar, though the sources themselves scatter by 0.1 to 0.3 eV. The shifts of metal–metal bonds in GaSe and InSe had the right sign and were 33% too small, but are too few for a test. No shift at a vacancy or a hydride was checked.", "series": "XPS shifts: pairs of H in oxygen vacancies in amorphous In–Ga–Zn oxide (In:Ga:Zn = 2:1:1)", "cell": {"name": "cell 7, site 160", "atoms_with_no_defect": "In36 Ga18 Zn18 O99", "side_Å": 13.11, "film's_density_g/cm³": 6.1}, "charge": "+2", "hydrogen_is": "one H on metal and a hydroxyl", "metals_about_the_vacant_site_in_the_perfect_film": "Ga2Zn", "atoms_within_4_Å_of_the_defect_or_described_below,_by_their_numbers_in_this_cell,_xyz_in_Å": "the vacant site: -0.33 -0.08 -0.20; H 170: 0.00 0.00 0.00; H 171: 0.06 -1.02 -3.33; O 168: -0.22 -1.50 -2.49; Ga 42: 1.44 -0.78 0.03; O 121: 0.06 0.22 -4.48; Ga 37: -1.21 1.38 0.27; Zn 65: -1.10 -1.60 0.99; O 145: -1.63 0.86 -1.68; Ga 41: -1.93 -0.93 -1.99; O 143: 0.58 -2.48 -0.06; O 122: -2.23 0.29 1.46; O 101: 0.27 2.41 0.85; Ga 46: 0.45 -3.22 -1.96; O 141: -2.27 -1.88 -0.46; O 123: 1.07 1.87 -1.71; O 130: 2.26 -0.24 1.57; Ga 48: -1.08 -0.31 -5.78; In 6: -0.21 1.91 -3.32; O 156: 0.23 -3.96 -3.71; O 127: -0.23 -1.44 2.67; O 74: 2.88 0.02 -3.78; O 139: 2.86 -0.49 -1.11; Zn 60: 3.10 -1.59 -2.84; O 151: -1.13 -2.19 -6.09; O 93: 2.27 -3.26 -2.25; O 77: -3.30 -1.51 -3.07; O 132: 1.95 -1.39 -6.18; Ga 53: -0.72 -3.85 -5.22; O 147: -2.48 2.70 0.04; Ga 44: 2.56 0.22 -5.52; Ga 45: 0.89 3.37 -0.68; Zn 62: 2.76 1.23 -2.32; O 152: -2.61 0.62 -5.49; In 22: -1.67 -0.19 3.57; In 35: 1.89 -1.71 3.04", "atoms": [{"line": "O 1s of atom 168", "is": "a hydroxyl's O", "neighbours_(and_how_many_O_each_metal_has)": "Ga at 1.87 Å (4 O), Ga at 1.92 Å (5 O); H at 1.004 Å", "from_the_defect_Å": 1.0, "in_the_perfect_film": "Ga at 1.86 Å (4 O), Ga at 1.95 Å (5 O), Ga at 1.97 Å (4 O)", "moved_from_there_Å": 0.68, "initial-state_shift_in_r²SCAN_eV": 1.07, "of_which_the_change_from_the_perfect_film_eV": 0.63, "shift_with_the_hole_eV": {"r²SCAN": 1.93, "LAK": 2.07, "HSE06": 1.96}}, {"line": "Ga 2p of atom 42", "is": "the nearest metal to an H on metal", "neighbours": "O at 1.83, 1.84 and 1.90 Å; H at 1.64 Å; nearest metal Zn at 2.84 Å", "from_the_defect_Å": 1.64, "in_the_perfect_film": "O at 1.83, 1.84, 1.85 and 1.90 Å; nearest metal Zn at 2.79 Å", "moved_from_there_Å": 0.11, "initial-state_shift_in_r²SCAN_eV": 0.58, "of_which_the_change_from_the_perfect_film_eV": 0.47, "shift_with_the_hole_eV": {"r²SCAN": 0.35, "LAK": 0.34, "HSE06": 0.38}}], "other_atoms_within_4_Å": {"columns": "the atom (and its neighbours), its distance from the defect in Å, its initial-state shift in r²SCAN, and the change in that from the perfect film, in eV", "rows": ["O 121 (InGa, was InGa2) 1.69 -0.01 0.19", "Ga 37 (4 O and 1 H, was 4 O) 1.78 0.64 0.35", "Zn 65 (4 O and 1 H, was 5 O) 2.08 0.94 0.66", "O 145 (In2Ga2, was In2Ga) 2.19 0.79 1.11", "Ga 41 (4 O) 2.40 0.47 0.44", "O 143 (InGa2Zn) 2.55 0.52 0.16", "O 122 (In2GaZn) 2.55 0.53 0.27", "O 101 (InGa2, was In2Ga2) 2.57 0.50 -0.40", "Ga 46 (5 O) 2.62 0.17 0.04", "O 141 (InGaZn) 2.66 0.56 0.17", "O 123 (InGaZn) 2.75 0.01 0.04", "O 130 (In2Ga) 2.76 -0.10 0.10", "Ga 48 (4 O) 2.80 0.44 -0.12", "In 6 (5 O) 2.94 0.03 0.32", "O 156 (Ga2Zn) 2.96 -0.26 0.09", "O 127 (In2Zn) 3.04 -0.07 0.37", "O 74 (GaZn2) 3.04 -0.35 0.17", "O 139 (Ga2Zn2) 3.10 0.52 0.04", "Zn 60 (4 O) 3.13 0.02 -0.06", "O 151 (InGa2Zn, was Ga2Zn) 3.22 0.90 0.15", "O 93 (GaZn3) 3.33 0.08 -0.01", "O 77 (In2Ga, was In3Ga) 3.40 0.48 0.30", "O 132 (InGaZn) 3.44 -0.07 0.24", "Ga 53 (4 O) 3.49 0.03 0.14", "O 147 (In2Ga) 3.53 -0.20 -0.21", "Ga 44 (4 O, was 5 O) 3.55 -0.27 0.19", "Ga 45 (4 O) 3.55 -0.12 -0.10", "Zn 62 (4 O) 3.66 -0.24 -0.01", "O 152 (InGa2) 3.81 0.46 0.24", "In 22 (6 O) 3.95 0.04 0.31", "In 35 (5 O) 3.97 -0.05 0.18"]}, "initial-state_shifts_in_r²SCAN_of_the_cell's_97_O_other_than_a_hydroxyl's": {"mean_change_from_the_perfect_film_of_the_18_within_4_Å_eV": 0.17, "greatest_eV": {"here": 0.9, "at_the_same_sites_in_the_perfect_film": 0.89}, "number_over_+0.8_eV": {"here": 4, "at_the_same_sites_in_the_perfect_film": 2}}, "rough_addition_to_the_shifts_beside_the_defect_if_it_were_alone,_with_no_background_or_free_carriers,_as_a_point_charge_in_the_film's_calculated_static_permittivity_eV": 0.37, "mean_seconds_for_one_hole_on_16_vCPUs,_with_the_last_two_starting_from_r²SCAN's_orbitals": {"the start in PBEsol": 384, "r²SCAN": 554, "LAK": 683, "HSE06": 2972}, "run_times": ["r²SCAN ground state, with core levels and field gradients, in VASP, 2 runs (171 to 172 atoms): 644 to 803 s each on 16 vCPUs (AMD EPYC, Intel Xeon).", "single points with a core hole in r²SCAN, then LAK, then HSE06, in VASP, 2 runs (172 atoms): 4,574 to 4,620 s each on 16 vCPUs (Intel Xeon).", "LAK ground state, with core levels and field gradients, in VASP (172 atoms): 986 s on 16 vCPUs (Intel Xeon).", "HSE06 ground state, with core levels and field gradients, in VASP (172 atoms): 3,203 s on 16 vCPUs (AMD EPYC)."]}